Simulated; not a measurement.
{"formula": "Ga2Si2O7", "space_group": "P2_1/c", "property": "point defect", "of": {"defect": "Ga on Si's site"}, "method": {"name": "r²SCAN supercell at one k-point, searched from several starting structures in PBEsol, relaxed in VASP, given its energies by single points in our DFT code, corrected for its size, and set against HSE06's band edges", "program": "VASP 6.6.1 for the supercells' structures, with our DFT code for their energies, our DFT code for the band edges and the permittivity, and pydefect 0.10.1 for the correction", "known_error": "This sort of defect wasn't checked systematically, but donors' levels deeper than 0.1 eV were 0.4 eV from measured ones on average, and anion vacancies' 0.6 eV; formation energies were 0.5 eV off for Schottky and Frenkel pairs, nearly all in halides, and a like calculation of neutral oxygen vacancies was 0.8 eV off. All those tests but the oxygen vacancies' had VASP's energies for the supercells, and not our DFT code's. The cells weren't relaxed again in our DFT code, which would usually change the energies only slightly. A capture's relaxation and emission peak are more sensitive to that."}, "notes": ["Charges from +3 to −1 were calculated, in a supercell of 88 atoms whose images lie 9.9 Å apart. There, at one mean-value k-point, away from Γ, VASP relaxed 17 defect structures with PBEsol, and then, with r²SCAN, the best at each charge that the defect held. A relaxation stops, often at its first step in the second functional, once it is predicted to gain under 4 meV more in the first or 8 meV in the second, and that gain is counted. One that runs out of steps may have up to 50 meV left. The size correction (after Kumagai and Oba) uses a static permittivity of 6.6 to 10.4 by axis.", "The remaining notes are on the crystal's structure and ground state.", "The gap in r²SCAN is typically 20 to 30% too narrow, by our tests."], "caution": "Some of these results are doubtful; see the notes after them.", "values": {"host_band_gap_eV": 5.83, "stable_charges": null, "transition_levels": [{"charges": "+2/0", "above_valence_band_eV": null, "below_conduction_band_eV": null}, {"charges": "0/-1", "above_valence_band_eV": 1.61, "below_conduction_band_eV": 4.22}], "formation_energy_with_fermi_level_at_valence_band_top_eV": {"+2": null, "+1": null, "0": 2.54, "-1": 4.14}, "formation_energy_with_fermi_level_in_mid_gap_eV": 1.23, "growth_for_these_energies": {"favours_the_defect": "most", "chemical_potentials_from_elements_at_0_K_eV": {"Ga": -3.57, "Si": -6.86}, "in_equilibrium_with": ["the phases into which the crystal would decompose, in its place", "O₂ gas at 1000 K and 1 bar", "solid Ga₂O₃ from the Materials Project", "solid SiO₂ from the Materials Project"]}, "opposite_growth": {"chemical_potentials_from_elements_at_0_K_eV": {"Ga": -0.18, "Si": -2.35}, "in_equilibrium_with": ["the phases into which the crystal would decompose, in its place", "solid Ga₂O₃ from the Materials Project", "solid SiO₂ from the Materials Project", "solid GaO from our own calculations"], "adds_to_formation_energy_eV": 1.13}, "unpaired_electrons": {"+2": null, "0": 1, "-1": 0}, "capture_of_a_carrier": {"charge_before": 0, "captures": "electron", "zero_phonon_line_eV": 4.22, "relaxation_energy_eV": 1.4, "mean_phonon_energy_meV": 62, "huang_rhys_factor": 22.7, "classical_barrier_to_nonradiative_capture_eV": 1.41, "emission_peak_if_radiative_eV": 2.82, "emission_width_at_300_K_eV": 0.76}}, "structure": {"cell": {"a": 4.74, "b": 9.414, "c": 5.525, "beta": 102.31}, "sites": [["Ga", "4e", 0.3486, 0.1823, 0.6462], ["Si", "4e", 0.152, 0.6014, 0.3321], ["O", "2a", 0, 0, 0], ["O", "4e", 0.1029, 0.2091, 0.3102], ["O", "4e", 0.2991, 0.5085, 0.1506], ["O", "4e", 0.4044, 0.7018, 0.502]], "relaxed_in": "r²SCAN", "starting_structure": "a calculated one from the Alexandria database"}, "ground_state": {"method": "r²SCAN", "program": "our DFT code", "energy_above_hull_meV_per_atom": 32, "magnetic_order": "none"}, "notes_on_the_results": {"notes": ["Aligned by the mean electrostatic potential, HSE06's valence-band top lies 0.87 eV below r²SCAN's, and its conduction-band bottom 0.35 eV above r²SCAN's, whose gap is 4.61 eV with the supercell's settings. Unless it is said below, a deep level stays put while those edges move, so its depth changes by that edge's shift.", "The formation energies and levels are from single points in our DFT code with r²SCAN, at the same k-point, on the structures that VASP relaxed: the perfect cell's and the defect's at charges of +3, +2, +1, 0 and −1. The elements' energies are our DFT code's too, as the chemical potentials are. The structures, the spins, the orbitals that decide which states count and the relaxation that follows a capture are VASP's. So are r²SCAN's own gap and band edges above, and the energy by which the perfect crystal traps a carrier, which therefore compares only roughly with the energies here.", "At a charge of −1, it has 4 O at 1.77 to 1.83 Å, where Si had 4 O at 1.60 to 1.65 Å. At a charge of 0, with one unpaired electron and 65% of the atoms' spin on one O, it has 4 O at 1.75 to 1.87 Å, where Si had 4 O at 1.60 to 1.65 Å. At a charge of +2, with one unpaired electron and 47% of the atoms' spin on four O, it has 4 O at 1.73 to 1.99 Å, where Si had 4 O at 1.60 to 1.65 Å (of which 1 O is now 2.20 Å away), and lies 0.7 Å off the site, and one O atom has moved 1.2 Å off its site, and two O have formed a bond of 1.46 Å.", "These energies put the crystal 32 meV per atom above its competing phases of other formulas, so it is taken as level with them, which narrows the chemical potentials' range or fixes them.", "At a charge of 0 the defect can capture an electron from the conduction-band bottom, which frees 4.22 eV. The atoms then move, by 3.6 amu^½ Å in mass-weighted distance, and give 1.40 eV to phonons, so the emission peaks at 2.82 eV. Of that relaxation, 0.40 eV is the correction for the cell's size, mostly for the ions' polarisation beyond it. The motion and its forces are only those within the cell. By the forces that set off that motion, the phonons' mean energy is 62 meV, and so the Huang–Rhys factor is 23. That makes the band 0.69 eV wide at half its height in the cold, and 0.76 eV at 300 K. The two states' parabolas cross 1.4 eV up, which is the classical barrier to capture without light. Any error in HSE06's gap passes into these energies. Stiff modes rule the phonons' mean energy, so the Huang–Rhys factor is a lower bound. In our tests in GaN, this method's emission peaks were 0.15 to 0.9 eV too low.", "O₂ is taken as no richer than at 1000 K and 1 bar, and all else is at 0 K. With the Fermi level less than 1.69 eV below the conduction-band bottom its energy is below zero, so it would form until it had pushed the Fermi level back.", "By this method, the last hole at a charge of +2 is bound hardly more deeply, if at all, than one that traps itself in the perfect crystal, which gains 1.10 eV with its self-interaction avoided. So it may belong or pass to the host, and that charge may not be stable. No charge more negative than −1 was calculated, so any level at which this Ga takes electrons into its own s shell is missing. Only the nearest neighbours are listed, so longer bonds may be left out. HSE06 often makes so wide a gap too narrow, by a few tenths of an eV or, in the widest, by over 2 eV, so levels may lie further from one edge or both than is given, and one just inside the true gap may be missed. The edges' error also passes into the formation energies of charged states, and of those with a shallow or localised carrier.", "With two or more holes, this defect may have a lower structure than the search found, since two O atoms can then bond, and not every pair was tried. So the values that this is likeliest to change aren't given, and the others are for the structures that were found.", "The remaining notes are on the crystal's structure and ground state.", "Learned potentials relaxed some other structures of this formula and put them higher, and DFT didn't calculate them, so one may still be lower."]}, "run_times": {"this_property": ["Our DFT code, r²SCAN single point (22 atoms, 40 k-points): 8 s on 4 vCPUs (Intel Xeon 6975P-C).", "Our DFT code, HSE06 single point with band energies (22 atoms, 24 k-points, bands at 3 k-points): 76 s on 16 vCPUs (AMD EPYC).", "Our DFT code, r²SCAN single point with band energies (22 atoms, 90 k-points, bands at 4 k-points): 5 s on 16 vCPUs (AMD EPYC).", "Our DFT code, r²SCAN DFPT Γ-point phonons, permittivity and Born charges with their ground state (22 atoms, 40 k-points, further k-points of its own for the field's response): 28 s on 16 vCPUs (AMD EPYC).", "pydefect, finite-size charge corrections, 21 runs: 2 to 3 s each on 4 vCPUs, summing to 48 s.", "Our DFT code, r²SCAN single point, 6 runs (88 atoms, 1 k-point): from 24 s (charged cell) to 51 s (spin-polarised, charged cell) on 4 vCPUs (Intel Xeon), summing to 3.9 min.", "Its runs, timed or not, include those on the perfect crystal, and any on an element, but not those behind its hull of competing phases."]}}